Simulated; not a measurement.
{"formula": "LuN", "space_group": "Fm-3m", "property": "relaxed structure and ground state", "method": {"name": "r²SCAN", "program": "dft", "in_general": "The crystal is relaxed with density functional theory in a plane-wave PAW code, using r²SCAN, a meta-GGA functional, with spin. DFT starts from a learned potential's guess (PET-MAD or PET-OMat) where that lies near the starting structure, and from the starting structure too where the guess goes far. A few collinear magnetic orders are tried wherever a moment survives, and the relaxation keeps the starting symmetry unless such an order lowers it. All this is at 0 K, for perfectly ordered crystals, without zero-point energy, spin–orbit coupling, a Hubbard U or long-range dispersion forces."}, "structure": {"cell": {"a": 4.737}, "sites": [["Lu", "4a", 0, 0, 0], ["N", "4b", 0.5, 0.5, 0.5]], "relaxed_in": "r²SCAN", "starting_structure": "a measured one from the Crystallography Open Database", "before_relaxation": {"space_group": "Fm-3m", "cell": {"a": 4.766}, "sites": [["Lu", "4a", 0, 0, 0], ["N", "4b", 0.5, 0.5, 0.5]]}}, "values": {"volume_Å3_per_atom": 13.29, "density_g_per_cm3": 11.81, "formation_energy_eV_per_atom": -2.068, "cohesive_energy_eV_per_atom": 6.63, "band_gap_eV": 0.2, "least_direct_gap_eV": 0.89, "magnetic_order": "none"}, "measured": ["Measured at an unlisted temperature: a = 4.766 Å (Wyckoff, Crystal Structures, volume 1, 1963; COD 9008670). The relaxed volume is 1.8% smaller."], "notes_on_the_results": {"notes": ["Relaxed LuN: space group Fm-3m, 2 atoms in the primitive cell, 13.29 Å³ per atom, 11.81 g/cm³", "Neighbours: Lu has 6 N at 2.37 Å and 12 Lu at 3.35 Å [LuN₆ octahedron]. N has 6 Lu at 2.37 Å.", "Formation energy: −2.068 eV per atom, from hcp Lu (space group P6_3/mmc, ferromagnetic in r²SCAN, unlike the real metal; the moments lower it by about 25 meV per atom) and N₂ molecules.", "Magnetism: no moments survive from a start with parallel spins.", "Band gap (r²SCAN): 0.20 eV, indirect, from Γ to X. The least direct gap is 0.89 eV, at X."]}, "run_times": {"this_calculation": ["r²SCAN single point, 5 runs (2 atoms): from 1 s (432 k-points, light settings) to 3 s (3,456 k-points) on 4 vCPUs (Intel Xeon), summing to 11 s.", "r²SCAN relaxation (2 atoms, 9×9×9 k-mesh, 5 steps): 4 s on 4 vCPUs (Intel Xeon).", "r²SCAN single point with band energies, 2 runs (2 atoms, 9×9×9 k-mesh): 1 s (bands at 5 k-points) and 2 s (bands at 146 k-points) on 4 vCPUs (Intel Xeon).", "Together these used 72 vCPU-seconds."]}}